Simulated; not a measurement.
{"property": "energy of a planar fault in a random alloy", "host": "Ru", "host_structure": "hcp", "alloy": "Ru(1−x)W(x) at x = 0.167", "fault": "I2 stacking fault on (0 0 0 1)", "series": ["The I2 stacking fault on (0 0 0 1) in hcp Ru(1−x)W(x)"], "definition": "The energy is the excess over the same cell before it slips, for each unit of area. It's the mean over six planes, each slipped in turn, with no atoms changing places, and so with no segregation. The alloy is taken as random, in the host's structure, and needn't be stable so.", "method": "r²SCAN, with plane waves and PAW, in a leaning periodic cell of 72 atoms with no vacuum, and one fault in its 13 Å. The cell is a special quasirandom one of our own making, with as many guests in each plane, annealed so that their pairs, and the changes in those on slipping, are near a random alloy's. Its volume and c/a and atoms were relaxed. After each slip the atoms and the cell's height relaxed again. The plane waves faded out smoothly about a cutoff of 450 eV, with Gaussian smearing of 0.2 eV, and energies are taken to zero width. It was relaxed on 3×3×2 k-points, and its energy is on 6×6×4. The DFT code's search for lower electronic states ran on each final structure, on the coarser mesh, and included magnetic ones. PBEsol and RPBE repeated every slip as single points on r²SCAN's structures, at 360 and 360 eV. The structures were scaled by 0.996 for PBEsol and 1.011 for RPBE, which brings the pure host to that functional's own volume. There is no spin–orbit coupling, and no vibration or temperature. r²SCAN took 3 such cells, from different seeds, and the energy is their mean. The other methods took the first alone, and add r²SCAN's change from that to the mean. The details below are the first's.", "known_errors": "The changes from the pure host missed their check against six measured alloys, of Cu, Ag, Ni and Ge. All fell, as measured, but five fell too far, and the median error was 91% (19 mJ/m²). In Cu that can take the energy below zero, where the measured ones stay positive. The one semiconductor was GeSi, whose measured change is within its own error. Real alloys needn't be random. Denser k-meshes moved three metallic alloys' energies by about 2 mJ/m² or less, which is up to a third of a small one. Six pure metals in this short cell were within 3 mJ/m² of their own records, which is 16% for Ag. Dilute cells from different seeds can be alike, and then understate the error. ", "fault_energy_mJ_per_m2": {"r2SCAN": 507, "PBEsol": 508, "RPBE": 453}, "agreement": "The methods agree on the sign. They span 55, or 11% of their mean size.", "by_cell_r2SCAN_mJ_per_m2": [503, 501, 515], "by_slip_mJ_per_m2": {"r2SCAN": [580, 454, 460, 516, 543, 468], "PBEsol": [574, 463, 460, 515, 544, 470], "RPBE": [515, 409, 410, 460, 485, 418]}, "standard_deviation_of_single_slips_r2SCAN_mJ_per_m2": 51.3, "at_the_fault_r2SCAN": {"on_the_coarser_mesh_mJ_per_m2": 545, "expansion_along_the_normal_ang": 0.07, "bonds_across_a_plane": {"Ru–Ru": {"count": 25.0, "mean_ang": 2.743}, "Ru–W": {"count": 10.0, "mean_ang": 2.713}, "W–W": {"count": 1.0, "mean_ang": 2.821}}}, "before_the_slip_r2SCAN": {"a_ang": 2.727, "c_ang": 4.316, "a_over_the_host's": 1.0085, "bonds_in_the_cell": {"Ru–Ru": {"count": 300.0, "mean_ang": 2.697}, "Ru–W": {"count": 120.0, "mean_ang": 2.697}, "W–W": {"count": 12.0, "mean_ang": 2.797}}, "mean_bader_charges_e": {"W": 0.76, "Ru": -0.15}, "cell_ang": [[8.182, -4.724, 0.0], [0.0, 9.448, 0.0], [0.0, 0.0, 12.949]], "atoms_ang": ["W 1.372 0.818 1.062", "Ru 2.685 3.158 1.048", "Ru 4.101 0.783 1.110", "Ru 5.440 3.134 1.071", "Ru 6.832 0.790 1.076", "W -0.043 7.835 1.084", "Ru 1.373 5.506 1.085", "Ru 2.729 -1.590 1.107", "Ru 4.094 5.536 1.075", "Ru 5.445 -1.583 1.067", "Ru 6.823 -3.941 1.055", "Ru -0.004 3.170 1.088", "Ru 2.734 1.578 3.276", "W 4.058 3.899 3.134", "Ru 5.454 1.570 3.226", "Ru 6.827 3.929 3.253", "Ru 0.017 6.304 3.240", "Ru 1.365 -0.789 3.244", "Ru 2.721 6.297 3.245", "Ru 4.076 -0.805 3.216", "W 5.499 -3.136 3.214", "Ru 6.820 -0.792 3.254", "Ru 0.005 1.598 3.243", "Ru 1.334 3.937 3.232", "Ru 1.347 0.801 5.372", "Ru 2.715 3.165 5.393", "Ru 4.086 0.787 5.380", "W 5.485 3.145 5.403", "Ru 6.824 0.801 5.397", "Ru -0.002 7.856 5.375", "Ru 1.350 5.497 5.390", "Ru 2.743 -1.583 5.410", "W 4.077 5.557 5.463", "Ru 5.450 -1.564 5.391", "Ru 6.830 -3.935 5.425", "Ru 0.013 3.152 5.394", "W 2.707 1.603 7.485", "Ru 4.090 3.925 7.583", "W 5.507 1.558 7.631", "Ru 6.852 3.926 7.557", "Ru 0.004 6.305 7.551", "Ru 1.363 -0.785 7.539", "Ru 2.727 6.288 7.563", "Ru 4.102 -0.813 7.537", "Ru 5.458 -3.138 7.556", "Ru 6.829 -0.808 7.541", "Ru 0.017 1.588 7.558", "Ru 1.349 3.935 7.553", "W 1.337 0.818 9.783", "Ru 2.699 3.153 9.724", "Ru 4.069 0.771 9.720", "Ru 5.461 3.165 9.705", "Ru 6.842 0.772 9.715", "Ru -0.018 7.854 9.714", "Ru 1.355 5.492 9.714", "W 2.743 -1.620 9.633", "Ru 4.102 5.519 9.715", "Ru 5.448 -1.581 9.716", "Ru 6.808 -3.937 9.709", "Ru -0.002 3.158 9.708", "Ru 2.737 1.602 11.870", "Ru 4.072 3.942 11.884", "W 5.496 1.602 11.853", "Ru 6.824 3.937 11.844", "Ru 0.021 6.304 11.865", "Ru 1.358 -0.795 11.867", "Ru 2.731 6.313 11.859", "W 4.081 -0.815 11.936", "Ru 5.464 -3.168 11.867", "Ru 6.824 -0.790 11.866", "Ru -0.013 1.614 11.882", "Ru 1.345 3.938 11.867"]}, "run_times": ["r²SCAN relaxation of the perfect crystal, in the DFT code (2 atoms): 19 s on 8 vCPUs (AMD EPYC).", "r²SCAN relaxation and single point of the perfect alloy, in the DFT code, 3 runs (72 atoms): 713 to 870 s each on 16 vCPUs (AMD EPYC).", "r²SCAN relaxation and single point of the alloy, slipped on one plane, in the DFT code, 18 runs (72 atoms): 586 to 849 s each on 16 vCPUs (AMD EPYC).", "PBEsol search for the perfect crystal's volume, in the DFT code (2 atoms): 7 s on 8 vCPUs (AMD EPYC).", "PBEsol single points on r²SCAN's structures, in the DFT code, 7 runs (72 atoms): 187 to 262 s each on 16 vCPUs (AMD EPYC).", "RPBE search for the perfect crystal's volume, in the DFT code (2 atoms): 9 s on 8 vCPUs (AMD EPYC).", "RPBE single points on r²SCAN's structures, in the DFT code, 7 runs (72 atoms): 201 to 225 s each on 16 vCPUs (AMD EPYC)."]}